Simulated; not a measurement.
{"formula": "YNi2Ge2", "space_group": "I4/mmm", "property": "Raman spectrum", "method": {"name": "harmonic modes at Γ, from force constants by perturbation theory in r²SCAN", "program": "The DFT code, with our own scripts for the modes and their symmetries", "known_error": "In our tests on 8 metals, half of 23 measured Raman lines were met within 2.1%, but three were 13 to 15% off."}, "notes": ["Only a few kinds of bond are examined in naming a mode's motion, so it may also stretch others.", "The lines' areas aren't calculated.", "The k-points can move a metal's low modes far: in our tests a denser mesh raised one by half in one metal, and made a large imaginary one real in another."], "caution": "Some of these results are doubtful; see the notes after them.", "structure": {"cell": {"a": 4.042, "c": 9.736}, "sites": [["Y", "2a", 0, 0, 0], ["Ni", "4d", 0, 0.5, 0.25], ["Ge", "4e", 0, 0, 0.3703]], "relaxed_in": "r²SCAN", "starting_structure": "a calculated one from the Materials Project"}, "values": {"lines_allowed_by_symmetry": 4, "strongest_line_cm-1": null, "strongest_line_percent_of_area": null, "strongest_line_efficiency_1e-9_per_cm_per_sr": null, "total_efficiency_1e-9_per_cm_per_sr": null, "lines": [{"frequency_cm-1": 74, "symmetry": "Eg", "kinetic_energy_and_motion": "Ni 55%, Ge 45%"}, {"frequency_cm-1": 173, "symmetry": "B1g", "kinetic_energy_and_motion": "Ni 100%"}, {"frequency_cm-1": 240, "symmetry": "A1g", "kinetic_energy_and_motion": "Ge 100%"}, {"frequency_cm-1": 260, "symmetry": "Eg", "kinetic_energy_and_motion": "Ge 55%, Ni 45%; stretches Ni–Ge"}], "optical_modes_by_where_symmetry_allows_them": {"Raman": "A1g + B1g + 2Eg", "infrared": "2A2u + 2Eu"}}, "ground_state": {"method": "r²SCAN", "program": "dft", "energy_above_hull_meV_per_atom": 0, "magnetic_order": "none"}, "notes_on_the_results": {"notes": ["In r²SCAN the crystal has no gap, so any laser would be in resonance.", "A separate calculation of its harmonic spectrum, by frozen waves, found no imaginary mode at its own wavevectors."]}, "run_times": {"this_property": ["r²SCAN DFPT Γ-point phonons with their ground state (5 atoms, 1,125 k-points): 2.9 min on 16 vCPUs (AMD EPYC)."]}}